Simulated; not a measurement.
{"formula": "RhAs2", "space_group": "P2_1/c", "property": "point defect", "of": {"defect": "Rh vacancy"}, "method": {"name": "HSE06 supercell at one k-point, with the atoms held where r²SCAN left them after a search in PBEsol, and corrected for its size", "program": "VASP 6.6.1, with our DFT code for the band gap and the permittivities, and pydefect 0.10.1 for the correction", "known_error": "This sort of defect wasn't checked systematically, but donors' levels deeper than 0.1 eV were 0.3 eV from measured ones on average, and anion vacancies' 0.5 eV."}, "notes": ["Charges from +3 to −3 were calculated, in a supercell of 72 atoms whose images lie 11.3 Å apart. There, at one mean-value k-point, away from Γ, VASP relaxed 15 defect structures with PBEsol, and then, with r²SCAN, the best at each charge that the defect held. A relaxation stops, often at its first step in the second functional, once it is predicted to gain under 4 meV more in the first or 8 meV in the second, and that gain is counted. One that runs out of steps may have up to 50 meV left. The size correction (after Kumagai and Oba) uses a static permittivity of 28 to 30 by axis, from our DFT code's perturbation theory with r²SCAN. That functional gives this crystal a direct gap of only 0.54 eV, so the permittivity is a rough one, from a coarse k-mesh that avoids the points of high symmetry."], "caution": "Some of these results are doubtful; see the notes after them.", "structure": {"cell": {"a": 6.092, "b": 6.106, "c": 6.178, "beta": 114.17}, "sites": [["Rh", "4e", 0.2278, 0.0009, 0.2114], ["As", "4e", 0.1614, 0.1291, 0.8182], ["As", "4e", 0.3434, 0.6274, 0.1311]], "relaxed_in": "r²SCAN", "starting_structure": "a calculated one from the Materials Project"}, "values": {"host_band_gap_eV": 0.72, "stable_charges": null, "transition_levels": [{"charges": "0/-2", "above_valence_band_eV": null, "below_conduction_band_eV": null}]}, "ground_state": {"method": "r²SCAN", "program": "our DFT code", "energy_above_hull_meV_per_atom": 0, "magnetic_order": "none"}, "notes_on_the_results": {"notes": ["VASP then ran HSE06 on four of the defect's structures and on the perfect cell, with the atoms held. Those are the states that were stable in r²SCAN or might become so, and the hybrid hasn't tested any other charge. The valence-band top is the perfect cell's highest level, moved by r²SCAN's step from its k-point to the true top, and the gap of 0.7 eV is HSE06's by our DFT code.", "The study in r²SCAN has these doubts. At a charge of −1 the search missed a lower structure, that of the next charge, so its energy and levels aren't settled. That charge may be the lowest in mid-gap, so the energy there isn't settled. Two or more of the vacancy's holes can bond the anions around it in many ways, and the search began from few of those. In our tests on cations' vacancies a wider one lowered some states by over 1 eV, and changed the stable charges of 25 of 38, mostly by adding a positive one low in the gap. So at the charges that hold that many holes the energy may be too high, and a stable charge or a level may be missing or wrong. The hybrid ran only on its structures, so a level beside a charge of −1 isn't settled here either.", "A carrier that is widely spread in r²SCAN isn't shown to be localised in the hybrid. In so small a cell its exchange with itself and the size correction then make its level too deep, so that isn't settled. In our tests such acceptors came out 0.15 to 0.35 eV deeper than measured.", "A charge of −3 isn't counted, since its last carriers may belong to the host, and stay near the defect only in so small a cell. But it may be a real state of the defect.", "As the Fermi level rises through the gap, the defect's charge seems to go from 0 to −2, then −3. (0/−2) isn't settled, and came out 0.37 eV above the valence-band top and 0.35 eV below the conduction-band bottom. It takes more than one electron at once, but there the charge −1 lies 0.06 eV higher, so near that a negative U isn't shown. (−2/−3) isn't settled, and came out 0.69 eV above the valence-band top and 0.03 eV below the conduction-band bottom. No positive state was found to be stable in the gap.", "Counting from the valence-band top, the study from r²SCAN's energies, in the same gap, has (0/−1) at 0.22 eV; (−1/−2) at 0.42 eV. Not all of that study's levels are settled.", "At a charge of 0, with one unpaired electron and 43% of the atoms' spin on two As and one Rh, its 6 nearest As (at first 2.42 to 2.52 Å away) move about 0.05 Å inwards, and its nearest Rh (at first 2.93 Å away) moves about 0.05 Å outwards. At a charge of −2, with one unpaired electron and 52% of the atoms' spin on two As and three Rh, its 6 nearest As (at first 2.42 to 2.52 Å away) move by up to 0.2 Å inwards, and its nearest Rh (at first 2.93 Å away) moves about 0.05 Å inwards. At a charge of −3, its 6 nearest As (at first 2.42 to 2.52 Å away) move about 0.1 Å inwards, and its nearest Rh (at first 2.93 Å away) moves by under 0.05 Å on average.", "This method has missed carriers that trap themselves on low-spin Co in its oxides, so it may miss one on Rh here, and a level near a band edge may in truth be deeper. That near the conduction-band bottom, and at so high a charge, (−2/−3) may not lie in the gap at all, given the error of the correction for the cell's size.", "The remaining notes are on the crystal's structure and ground state.", "An estimate puts this formula's other structure higher. It rests on a stored DFT result in ABINIT's r²SCAN, shifted by a fit to the scale of our DFT code's r²SCAN. Only the shift depends on a structure that a learned potential relaxed.", "In r²SCAN, a gap as narrow as this crystal's is often half the real one, or less."]}, "run_times": {"this_property": ["Our DFT code, r²SCAN single point (12 atoms, 48 k-points): 6 s on 4 vCPUs (AMD EPYC).", "Our DFT code, HSE06 single point with band energies (12 atoms, 72 k-points, bands at 7 k-points): 2.9 min on 16 vCPUs (AMD EPYC).", "Our DFT code, r²SCAN single point with band energies (12 atoms, 96 k-points, bands at 4 k-points): 9 s on 4 vCPUs (AMD EPYC).", "Our DFT code, r²SCAN DFPT permittivity and Born charges with their ground state (12 atoms, 40 k-points): 3.3 min on 16 vCPUs (AMD EPYC).", "Our DFT code, r²SCAN DFPT Γ-point phonons with their ground state (12 atoms, 40 k-points): 11 min on 16 vCPUs (AMD EPYC).", "pydefect, finite-size charge corrections, 20 runs: 2 to 3 s each on 4 vCPUs, summing to 45 s.", "Its runs, timed or not, include those on the perfect crystal, and the semilocal search for the defect's structures."]}}